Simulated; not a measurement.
{"property": "how strain changes a hop's barrier", "host": "silicon", "formula": "Si", "defect": "C on a site of Si paired with a vacancy of Si", "symbol": "C_Si–v_Si", "method": "Plane-wave PAW DFT in our DFT code, in a supercell of 256 sites with one k-point away from Γ, Gaussian smearing of 0.01 eV and no symmetry, at 0 K and without vibrations, dispersion or spin–orbit coupling. The starts are the lowest form and the highest saddle of the lowest path for long-range travel that a search with elastic bands had found in r²SCAN, without strain and with an older build. That path keeps the vacancy within 4.6 Å of the guest. r²SCAN relaxed the atoms to 0.005 eV/Å without strain, and to 0.01 at each strain of the series. The saddle, to twice those forces, came from a minimum-mode search that tested its curvature and order once but not its ends, and was mostly followed by relaxations across that mode and our own Newton steps along it. HSE06, PBEsol and DD-r²SCAN each moved the atoms again, without strain. Each method has its own lattice and elastic constants, and its cutoff's middle is 450 eV in r²SCAN, 390 eV in HSE06, 390 eV in PBEsol and 450 eV in DD-r²SCAN. DD-r²SCAN is a dielectric-dependent global hybrid on r²SCAN, whose 8.5% of exact exchange is the inverse of r²SCAN's optical permittivity. Each relaxed cell was searched for lower electronic states, with an open shell's net spin held. A strained one starts from the unstrained structure and magnetic order, so another form may come lower under strain. Dipoles come from the stress less the perfect supercell's, averaged over the defect's own symmetry.", "known_error": "This kind missed its check against measurements. The main methods missed five measured migration volumes, all small, by 93% of their mean size on average. Only one was in a host with a gap, germanium, where r²SCAN has the right sign but over twice the size. No saddle's anisotropy was checked. A migration volume can depend on the supercell's size, mostly in oxides and Ge. In r²SCAN a larger supercell changed 13 of 77 migration volumes by over 10% and 0.5 Å³, with a median of 19% among those. Ten of them were among the 32 in oxides, and two among the five in Ge.", "definitions": "Strain and stress are positive in tension. The conventional cell's a lies along x and its b in the plane of x and y, and tensors are listed as xx, yy, zz, yz, xz and xy. The elastic dipole is minus the formation energy's slope in the strain, with the atoms' chemical potentials fixed. The relaxation volume is that energy's slope in the pressure, where 1 Å³ is 6.24 meV/GPa. It's the crystal's change of volume at a fixed number of sites. An atom's listed neighbours are only its nearest, and may leave out bonds that are over about a tenth longer. So these volumes and the series leave out the new site that a vacancy's atom may take elsewhere, which its formation volume and enthalpy would include. The barrier is the saddle's energy over the lowest form's, which needn't lie beside it, and leaves out the defect's formation. The migration dipole is the saddle's less the mean over the lowest form's orientations, and a positive migration volume means that pressure raises the barrier. Under biaxial strain the crystal is a film on the named plane with a free face, and under uniaxial stress a bar along the named direction with free sides, both by linear elasticity. Slopes are for the printed orientation under each equivalent plane or direction. The series takes at each sign the one that lowers the energy most, as if the defect could turn, and does so for the form and the saddle separately, so it gives the easiest copy of this hop, which needn't be enough for long-range travel. The barrier's slopes hold only while a strain splits the lowest form's orientations by less than kT.", "notes": ["By the search, a change of spin on the way could lower the barrier.", "Another saddle on the path lay within 0.15 eV of this one, and could become the highest under strain.", "Another path's top lay within 0.15 eV of this saddle, and could come lower under strain.", "This charge needn't be the stable one at a given Fermi level.", "PBEsol has no value for the saddle, since an atom moved 0.50 Å from r²SCAN's structure."], "host_crystal": {"space_group": "Fd-3m", "a_b_c_Å": {"r²SCAN": [5.444, 5.444, 5.444], "HSE06": [5.439, 5.439, 5.439], "PBEsol": [5.432, 5.432, 5.432], "DD-r²SCAN": [5.438, 5.438, 5.438]}, "volume_per_atom_Å3": {"r²SCAN": 20.17, "HSE06": 20.11, "PBEsol": 20.04, "DD-r²SCAN": 20.1}, "bulk_modulus_GPa": {"r²SCAN": 97, "HSE06": 98, "PBEsol": 94, "DD-r²SCAN": 99}, "elastic_constants_in_r²SCAN_GPa": {"C11": 168, "C12": 61, "C44": 81}, "band_gap_eV": {"r²SCAN": 0.77, "HSE06": 1.14, "PBEsol": 0.47, "DD-r²SCAN": 1.13}, "gap_under_pressure_meV_per_GPa": {"r²SCAN": -17.7, "HSE06": -17.8, "PBEsol": -18.8, "DD-r²SCAN": -17.0}}, "lowest_form": {"charge": 0, "net_spin_μB": 2, "structure_in_r²SCAN": {"point_group_within_0.04_Å": "m", "in_words": "One C has 3 Si at 1.90 Å, and lies 0.56 Å from a site of Si, which in the perfect crystal has 4 neighbours at a mean 2.36 Å. A site of Si, which in the perfect crystal has 4 neighbours at a mean 2.36 Å, is empty, with 2 Si at 2.04 Å, 1 Si at 2.38 Å and 1 C at 2.92 Å from its middle. The host's other largest moves are Si by 0.40 Å, Si by 0.40 Å, Si by 0.33 Å and Si by 0.33 Å. The largest moments, in μB, are 0.46 on Si and 0.44 on C.", "nearest_atoms_Å": ["C 0.84 0.84 0.84", "Si 1.74 -0.57 1.74", "Si -0.57 1.75 1.74", "Si 1.74 1.75 -0.57", "Si 0.21 -2.20 -1.94", "Si -1.94 -2.20 0.21", "Si -2.23 0.50 -2.23"]}, "Bader_charges_and_volumes_in_r²SCAN": "C -2.26 e and 22.4 Å³", "elastic_dipole_eV": {"r²SCAN": [-19.6, -12.5, -19.6, 3.8, 11.3, 3.8], "HSE06": [-20.8, -12.8, -20.8, 4.0, 12.3, 4.0], "PBEsol": [-21.8, -15.9, -21.8, 3.8, 10.6, 3.8], "DD-r²SCAN": [-20.2, -12.5, -20.2, 3.9, 11.9, 3.9]}, "relaxation_volume_Å3": {"r²SCAN": -28.5, "HSE06": -29.6, "PBEsol": -34.0, "DD-r²SCAN": -28.5}}, "saddle": {"charge": 0, "net_spin_μB": 2, "structure_in_r²SCAN": {"point_group_within_0.04_Å": "1", "in_words": "One C lies between the sites, with 3 Si at 1.84 to 1.95 Å. One Si lies between the sites, with 1 C at 1.89 Å and 3 Si at 2.35 to 2.42 Å. A site of Si, which in the perfect crystal has 4 neighbours at a mean 2.36 Å, is empty, with 1 Si at 2.13 Å, 2 Si at 2.34 to 2.45 Å and 1 Si at 3.22 Å from its middle. A site of Si, which in the perfect crystal has 4 neighbours at a mean 2.36 Å, is empty, with 1 Si at 1.80 Å, 1 Si at 2.04 Å and 2 Si at 2.42 to 2.50 Å from its middle. A site of Si, which in the perfect crystal has 4 neighbours at a mean 2.36 Å, is empty, with 1 Si at 1.68 Å, 1 Si at 2.20 Å, 1 Si at 2.42 Å and 1 Si at 2.97 Å from its middle. The host's other largest moves are Si by 0.99 Å, Si by 0.72 Å, Si by 0.42 Å and Si by 0.42 Å. The largest moments, in μB, are 0.52 on Si, 0.38 on Si and 0.19 on Si.", "nearest_atoms_Å": ["Si 0.37 -0.11 0.72", "C -0.93 0.56 -0.47", "Si 0.48 -2.44 1.01", "Si 2.43 0.83 -0.13", "Si -0.57 0.29 -2.26", "Si -2.73 0.57 0.29", "Si 2.48 2.73 -2.05", "Si 2.23 -2.57 2.86", "Si -0.50 2.86 0.39", "Si -0.33 0.46 2.96", "Si -3.07 -2.46 -2.39", "Si -1.87 1.91 1.99"]}, "elastic_dipole_eV": {"r²SCAN": [-13.3, -11.5, -22.1, 2.1, -2.0, -8.4], "HSE06": [-13.9, -12.1, -22.9, 2.5, -1.8, -8.3], "DD-r²SCAN": [-13.4, -11.5, -22.5, 2.3, -2.0, -8.5]}, "relaxation_volume_Å3": {"r²SCAN": -25.9, "HSE06": -26.7, "DD-r²SCAN": -25.6}}, "hop": {"largest_moves_between_its_ends": "Si by (1.2, 1.4, 0.1) Å and C by (0.5, 1.0, 0.1) Å", "barrier_eV": {"r²SCAN": 2.61, "HSE06": 2.56, "DD-r²SCAN": 2.67}, "migration_dipole_eV": {"r²SCAN": [3.9, 5.7, -4.9, 2.1, -2.0, -8.4], "HSE06": [4.2, 6.1, -4.8, 2.5, -1.8, -8.3], "DD-r²SCAN": [4.2, 6.1, -4.9, 2.3, -2.0, -8.5]}, "migration_volume_Å3": {"r²SCAN": 2.7, "HSE06": 3.0, "DD-r²SCAN": 3.0}, "slopes_of_the_barrier": {"meV_per_%_of_biaxial_strain": {"(0 0 1)": {"r²SCAN": -132, "HSE06": -138, "DD-r²SCAN": -139}, "(0 1 0)": {"r²SCAN": 51, "HSE06": 51, "DD-r²SCAN": 51}, "(1 0 0)": {"r²SCAN": 20, "HSE06": 19, "DD-r²SCAN": 19}}, "meV_per_%_of_strain_under_uniaxial_stress": {"[1 1 0]": {"r²SCAN": 27, "HSE06": 24, "DD-r²SCAN": 26}, "[1 -1 0]": {"r²SCAN": -151, "HSE06": -153, "DD-r²SCAN": -156}, "[1 0 -1]": {"r²SCAN": 3, "HSE06": 5, "DD-r²SCAN": 3}, "[0 1 1]": {"r²SCAN": -13, "HSE06": -18, "DD-r²SCAN": -16}, "[1 0 1]": {"r²SCAN": 45, "HSE06": 43, "DD-r²SCAN": 45}, "[0 1 -1]": {"r²SCAN": 32, "HSE06": 35, "DD-r²SCAN": 33}}}, "classical_rates_with_an_assumed_prefactor_of_1e13_per_s": {"at_400_°C": {"log10_of_hops_per_s": {"r²SCAN": -6.6, "HSE06": -6.1, "DD-r²SCAN": -7.0}, "factor_at_1_GPa_of_pressure": {"r²SCAN": 0.75, "HSE06": 0.73, "DD-r²SCAN": 0.73}, "range_of_the_methods_in_decades": 0.8}, "at_1000_°C": {"log10_of_hops_per_s": {"r²SCAN": 2.7, "HSE06": 2.9, "DD-r²SCAN": 2.4}, "factor_at_1_GPa_of_pressure": {"r²SCAN": 0.86, "HSE06": 0.84, "DD-r²SCAN": 0.85}, "range_of_the_methods_in_decades": 0.4}}}, "agreement_of_the_methods": "Each of the defect's volumes and slopes has 3 to 4 methods. Of the 11 that aren't close to zero, they agree on every sign, and their range is a median 8% of the largest size. With r²SCAN in VASP at 600 eV, on the same lattice, elastic constants and k-points, the migration volume is 2.5 Å³ against 2.7, which differs by 1% of the host's volume per atom. Its dipole's components change by up to 0.2 eV and its principal values by 0.2, of at most 13.7.", "series_in_r²SCAN": {"hydrostatic_pressure": {"volume_change_%": [-1.5, 0.0, 1.5], "pressure_GPa": [1.5, 0.0, -1.4], "lowest_form": {"change_in_formation_energy_meV": [-276, 0, 242], "mean_distance_from_C_to_its_3_nearest_Si_Å": [1.894, 1.903, 1.912], "mean_distance_from_an_empty_site_of_Si_to_its_neighbours_Å": [2.294, 2.346, 2.399]}, "saddle": {"change_in_formation_energy_meV": [-249, 0, 221], "mean_distance_from_C_to_its_3_nearest_Si_Å": [1.884, 1.894, 1.903], "mean_distance_from_an_empty_site_of_Si_to_its_neighbours_less_any_that_has_left_its_site_Å": [2.327, 2.348, 2.368]}, "barrier_eV": [2.639, 2.611, 2.591]}, "biaxial_strain_on_(0 0 1)_unless_another_is_named": {"strain_%": [-2.0, -1.0, 0.0, 1.0, 2.0], "stress_GPa": [-3.91, -1.9, 0.0, 1.78, 3.46], "volume_change_per_unit_strain": 1.27, "lowest_form": {"plane": ["(0 1 0)", "(0 1 0)", null, "(0 0 1)", "(0 0 1)"], "change_in_formation_energy_meV": [-712, -329, 0, 156, 275], "mean_distance_from_C_to_its_3_nearest_Si_Å": [1.887, 1.895, 1.903, 1.91, 1.918], "mean_distance_from_an_empty_site_of_Si_to_its_neighbours_Å": [2.275, 2.305, 2.346, 2.388, 2.431]}, "saddle": {"plane": ["(0 1 0)", "(0 1 0)", null, "(0 0 1)", "(0 0 1)"], "change_in_formation_energy_meV": [-632, -292, 0, 70, 110], "mean_distance_from_C_to_its_3_nearest_Si_Å": [1.881, 1.887, 1.894, 1.903, 1.913], "mean_distance_from_an_empty_site_of_Si_to_its_neighbours_less_any_that_has_left_its_site_Å": [2.314, 2.331, 2.348, 2.367, 2.386]}, "barrier_eV": [2.692, 2.649, 2.611, 2.524, 2.446]}, "uniaxial_stress_along_[1 1 0]_unless_another_is_named": {"strain_%": [-1.0, 0.0, 1.0], "stress_GPa": [-1.76, 0.0, 1.69], "volume_change_per_unit_strain": 0.59, "lowest_form": {"direction": ["[1 0 -1]", null, "[1 0 1]"], "change_in_formation_energy_meV": [-276, 0, 12], "mean_distance_from_C_to_its_3_nearest_Si_Å": [1.898, 1.903, 1.905], "mean_distance_from_an_empty_site_of_Si_to_its_neighbours_Å": [2.325, 2.346, 2.362]}, "saddle": {"direction": ["[1 0 1]", null, "[1 -1 0]"], "change_in_formation_energy_meV": [-159, 0, -57], "mean_distance_from_C_to_its_3_nearest_Si_Å": [1.89, 1.894, 1.897], "mean_distance_from_an_empty_site_of_Si_to_its_neighbours_less_any_that_has_left_its_site_Å": [2.339, 2.348, 2.358]}, "barrier_eV": [2.728, 2.611, 2.542]}}, "run_times": ["r²SCAN relaxation and search for lower states of the perfect supercell, in our DFT code (256 atoms): 158 s on 16 vCPUs (AMD EPYC).", "r²SCAN relaxation and search for lower states, in our DFT code (255 atoms): 247 s on 16 vCPUs (AMD EPYC).", "r²SCAN relaxations and searches for lower states under strain of the perfect supercell, in our DFT code, 6 runs (256 atoms): 170 to 340 s each on 16 vCPUs (AMD EPYC).", "r²SCAN relaxations and searches for lower states under strain, in our DFT code (255 atoms): 1,639 s on 16 vCPUs (AMD EPYC).", "r²SCAN saddle search and search for lower states, in our DFT code (255 atoms): 2,001 s on 16 vCPUs (AMD EPYC).", "r²SCAN saddle searches and searches for lower states under strain, in our DFT code (255 atoms): 2,024 s on 16 vCPUs (AMD EPYC).", "HSE06 relaxation and search for lower states of the perfect supercell, in our DFT code (256 atoms): 30 s on one H200.", "HSE06 relaxation and search for lower states, in our DFT code (255 atoms): 39 s on one H200.", "HSE06 saddle search and search for lower states, in our DFT code (255 atoms): 218 s on one H200.", "PBEsol relaxation and search for lower states of the perfect supercell, in our DFT code (256 atoms): 60 s on 16 vCPUs (AMD EPYC).", "PBEsol relaxation and search for lower states, in our DFT code (255 atoms): 171 s on 16 vCPUs (AMD EPYC).", "PBEsol saddle search and search for lower states, in our DFT code (255 atoms): 1,076 s on 16 vCPUs (AMD EPYC).", "DD-r²SCAN relaxation and search for lower states of the perfect supercell, in our DFT code (256 atoms): 47 s on one H200.", "DD-r²SCAN relaxation and search for lower states, in our DFT code (255 atoms): 53 s on one H200.", "DD-r²SCAN saddle search and search for lower states, in our DFT code (255 atoms): 100 s on one H200."]}